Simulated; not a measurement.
{"formula": "MnNbCl6", "space_group": "C2/c", "property": "orbital make-up of the electronic states", "method": {"name": "r²SCAN+U+rVV10 (U = 1.7 eV on Mn), with Löwdin's projections of the states", "program": "our DFT code", "known_error": "In our tests on eleven compounds of Cr to Ni, VASP's U, which acts on other orbitals than our DFT code's, gave the d states 1 to 9 points more of the valence edge, in one made the lowest empty state another band's, and moved the d states' centre up by up to 0.4 eV and the anion's p down by up to 0.6 in the five where those were compared, while another choice of orbitals often changes a share by 10 to 60% of itself."}, "notes": ["Our DFT code projects the states on free atoms' orbitals, made orthogonal by Löwdin's method, and our own script averages over energy, so counts and shares are approximate.", "A shell's centre is the mean energy of the middle 80% of its filled states, over all its element's atoms, and its marks are the means around their 10% and 90% points. Its count includes its share of the bonds, so a formally empty shell has one too.", "Energies are from the valence-band top, and states are counted down to −12 eV, or −17 for Nb 4d and Cl 3p. A shell may have gaps between its marks, so its centre is a mean and needn't be a level. Weight in a distant band can pull a mark far out, and the centre too.", "The U lowers the filled states of the shell that it acts on and raises the empty ones, so these figures depend on its size.", "The shares of the highest filled and the lowest empty state are means over any states that are degenerate with them. Those within 0.3 eV can differ, since a flatter band nearby can outweigh that state.", "The rest of the states lies in shells that aren't named, such as most elements' outer s, or in no orbital, as between the atoms. Most metals' empty p shells aren't projected on, so their neighbours' counts and shares take in part of that weight.", "The remaining notes are on the crystal's structure and ground state.", "r²SCAN+U+rVV10 can choose the wrong magnetic order, or give one to a crystal that really has none."], "caution": "The crystal's structure or ground state is in some doubt; see the notes after the results.", "values": {"filled_shells": {"Mn 3d": {"electrons_per_atom": 5.2, "centre_eV": -4.14, "lower_mark_eV": -5.6, "upper_mark_eV": -1.9}, "Nb 4d": {"electrons_per_atom": 3.5, "centre_eV": null, "lower_mark_eV": null, "upper_mark_eV": -0.1}, "Cl 3p": {"electrons_per_atom": 5.4, "centre_eV": -3.95, "lower_mark_eV": -5.6, "upper_mark_eV": -2.5}}, "shares_within_0.3_eV_of_the_valence_band_top_percent": {"Nb 4d": 69, "Cl 3p": 26, "Mn 3d": 1, "the rest": 4}, "shares_within_0.3_eV_of_the_conduction_band_bottom_percent": {"Nb 4d": 72, "Cl 3p": 23, "Mn 3d": 1, "the rest": 4}, "shares_of_the_highest_filled_state_percent": {"Nb 4d": 67, "Cl 3p": 29, "Mn 3d": 1, "the rest": 3}, "shares_of_the_lowest_empty_state_percent": {"Nb 4d": 72, "Cl 3p": 22, "Mn 3d": 1, "the rest": 5}, "other_spins_edge_below_the_valence_band_top_eV": 1.32, "other_spins_edge_above_the_conduction_band_bottom_eV": 0.42, "top_and_bottom_have_opposite_spins": false}, "structure": {"cell": {"a": 6.21, "b": 11.044, "c": 11.578, "beta": 90.46}, "sites": [["Mn", "4e", 0, 0.0093, 0.25], ["Nb", "4e", 0, 0.3305, 0.25], ["Cl", "8f", 0.1512, 0.1747, 0.1276], ["Cl", "8f", 0.1698, 0.488, 0.1296], ["Cl", "8f", 0.1871, 0.1596, 0.6291]], "relaxed_in": "r²SCAN+U+rVV10 (U = 1.7 eV on Mn)", "starting_structure": "a calculated one, made by putting other elements into a structure from the Materials Project or the Crystallography Open Database and relaxing it with the learned potential PET-OMat"}, "ground_state": {"method": "r²SCAN+U+rVV10", "program": "our DFT code", "energy_above_hull_meV_per_atom": 41, "magnetic_order": "ferrimagnetic"}, "notes_on_the_results": {"notes": ["Part of Nb 4d lies far down, among the s bands, which pull its lower mark down to −11.4 eV, and can pull its centre too, which comes out at −4.39 eV, so neither is given as a value.", "The remaining notes are on the crystal's structure and ground state.", "The crystal's relaxation began in space group P-31c with 16 atoms in the primitive cell, and didn't keep that symmetry.", "The electrons with a U may settle in several states, and this is the lowest that a search found in this cell.", "The crystal has moments on Nb, which has no U, and in our tests on such compounds the gap in r²SCAN+U+rVV10 was typically a third of HSE06's."]}, "run_times": {"this_property": ["Our DFT code, r²SCAN+U+rVV10 single point with density of states (32 atoms, 45 k-points, 270-point k-mesh for the density of states, spin-polarised): 8.0 min on 16 vCPUs (Intel Xeon)."]}}